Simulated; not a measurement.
{"formula": "IrSiSe", "space_group": "P2_1/c", "property": "surface energy and band edges", "of": {"face": "(0 0 1)", "termination": "Se, with Si at 0.21 Å beneath it as cut"}, "method": {"name": "r²SCAN on a slab, with HSE06 for the band edges that are marked so", "program": "dft", "known_error": "In our tests on ten faces, ionisation energies were on average 0.4 eV off in HSE06 and 0.8 in r²SCAN, and up to 1.1 and 1.7 too low (MgO), and seven faces' affinities 0.3 and 0.4 eV off on average, and up to 0.9 and 1.2; the surface energy is untested."}, "notes": ["The band edges given are the crystal's own.", "The surface stress is rough: in our test on one face of a metal, it went from 0.8 to 1.9 N/m with the mesh and the thickness.", "The cut breaks 5.4 Ir–Se (2.58 Å), 5.4 Ir–Si (2.35 Å) and 2.7 Ir–Ir (2.90 Å) bonds per nm², for the two new faces together.", "The slab is bare and stoichiometric. A learned potential (PET-OMat) chose its cut and starting positions, from which r²SCAN relaxed it, with its middle held. A reconstruction may have been missed.", "The values leave out spin–orbit coupling.", "The remaining notes are on the crystal's structure and ground state.", "The gap in r²SCAN is typically 20 to 30% too narrow, by our tests."], "caution": "Some of these results are doubtful; see the notes after them.", "structure": {"cell": {"a": 6.073, "b": 6.058, "c": 6.115, "beta": 112.23}, "sites": [["Ir", "4e", 0.2195, 0.0107, 0.2064], ["Si", "4e", 0.1518, 0.1384, 0.8237], ["Se", "4e", 0.3402, 0.6157, 0.1388]], "relaxed_in": "r²SCAN", "starting_structure": "a guess, made by putting other elements into another crystal's structure, and relaxing or resizing it with learned potentials", "slab": {"atoms": 36, "thickness_A": 17.0, "surface_cell": {"a": 6.06, "b": 6.07, "gamma": 90.0}}}, "values": {"surface_energy_J_per_m2": 1.29, "ionisation_energy_eV": 5.5, "electron_affinity_eV": 4.32, "ionisation_energy_hse06_eV": 5.73, "electron_affinity_hse06_eV": 4.11, "work_function_eV": 4.7, "gap_at_face_eV": 0.0, "tensile_surface_stress_averaged_over_directions_N_per_m": -0.1, "outer_atoms_move_out_from_slab_middle_A": {"Se": 0.0}}, "ground_state": {"method": "r²SCAN", "program": "dft", "energy_above_hull_meV_per_atom": 0, "magnetic_order": "none"}, "notes_on_the_results": {"notes": ["The face has states of its own at the Fermi level. Moments or a larger reconstruction could open a gap and lower the energy.", "The band edges in HSE06 rest on its gap for the crystal, of 1.61 eV. In our tests on eight semiconductors of Ru or Ir, HSE06's gaps were 0.3 eV wider than measured on average, and r²SCAN's were the nearer in six.", "HSE06 was run on a mesh that is coarse for a slab with no gap, so its band edges are less sure."]}, "run_times": {"this_property": ["The learned potential PET-OMat, first guess at the structure, which DFT may not use (12 atoms): 8 s on 4 vCPUs (AMD EPYC).", "The learned potential PET-OMat, screening and relaxations of candidate slabs, 3 runs (at most 128 atoms): from 49 s (1 face) to 5.0 min (14 faces) on 16 vCPUs (AMD EPYC), summing to 7.3 min.", "r²SCAN relaxation in a fixed cell, 7 runs (cell with vacuum): from 14 s (24 atoms, 9 k-points, 5 steps) to 67 s (36 atoms, 36 k-points, 6 steps) on 16 vCPUs (AMD EPYC), summing to 3.3 min.", "r²SCAN single point, 8 runs: from 11 s (24 atoms, 16 k-points, cell with vacuum) to 76 s (36 atoms, 81 k-points, cell with vacuum) on 16 vCPUs (AMD EPYC), summing to 3.8 min.", "r²SCAN single point, 4 runs: from 14 s (12 atoms, 150 k-points) to 21 s (24 atoms, 9 k-points, cell with vacuum) on 4 vCPUs (AMD EPYC), summing to 74 s.", "r²SCAN single point with band energies, 2 runs (36 atoms, 25 k-points, cell with vacuum): 30 s (bands at 16 k-points) and 58 s (bands at 20 k-points) on 16 vCPUs (AMD EPYC).", "r²SCAN single point with band energies, 2 runs (12 atoms, bands at 1 k-point): 8 s (36 k-points) and 11 s (80 k-points) on 4 vCPUs (AMD EPYC).", "HSE06 single point with band energies (12 atoms, 80 k-points, bands at 8 k-points): 37 s on 16 vCPUs (AMD EPYC).", "HSE06 single point, 3 runs (24 atoms, cell with vacuum): from 43 s (9 k-points) to 95 s (16 k-points) on 16 vCPUs (AMD EPYC), summing to 3.1 min.", "Together these used 5.3 vCPU-hours.", "These runs were for 3 cuts of its faces together."]}}